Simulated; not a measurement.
{"formula": "Li2SrGeS4", "space_group": "I-42m", "property": "point defect", "of": {"defect": "Sr on Li's site"}, "method": {"name": "DD-RSH-CAM supercell at one k-point, with the atoms held where r²SCAN left them after a search in PBEsol, and corrected for its size", "program": "VASP 6.6.1, with our DFT code for the band gap and the permittivities, and pydefect 0.10.1 for the correction"}, "notes": ["Charges from +1 to −1 were calculated, in a supercell of 48 atoms whose images lie 10.2 Å apart. There, at one mean-value k-point, away from Γ, VASP relaxed eleven defect structures with PBEsol, and then, with r²SCAN, the best at each charge that the defect held. A relaxation stops, often at its first step in the second functional, once it is predicted to gain under 4 meV more in the first or 8 meV in the second, and that gain is counted. One that runs out of steps may have up to 50 meV left. The size correction (after Kumagai and Oba) uses a static permittivity of 8.7 to 9.9 by axis.", "VASP then ran DD-RSH-CAM on four of the defect's structures and on the perfect cell, with the atoms held. Those are the states that were stable in r²SCAN or might become so, and the hybrid hasn't tested any other charge. The valence-band top is the perfect cell's highest level, moved by r²SCAN's step from its k-point to the true top, and the gap of 4.1 eV is DD-RSH-CAM's by our DFT code. DD-RSH-CAM's share of exact exchange falls from 100% at short range to 22% at long range, which is the inverse of the crystal's electronic permittivity, and is half way between at 0.4 Å.", "This Sr has its usual valence at a charge of +1, so at −1 the last electrons may be trapped on the host's atoms beside it. Only the nearest neighbours are listed, so longer bonds may be left out.", "The remaining notes are on the crystal's structure and ground state.", "The gap in r²SCAN is typically 20 to 30% too narrow, by our tests."], "caution": "Some of these results are doubtful; see the notes after them.", "structure": {"cell": {"a": 6.56, "c": 7.822}, "sites": [["Li", "4d", 0, 0.5, 0.25], ["Sr", "2a", 0, 0, 0], ["Ge", "2b", 0, 0, 0.5], ["S", "8i", 0.1959, 0.1959, 0.3379]], "relaxed_in": "r²SCAN", "starting_structure": "a measured one from the Crystallography Open Database"}, "values": {"host_band_gap_eV": 4.13, "stable_charges": [1, -1], "transition_levels": [{"charges": "+1/-1", "above_valence_band_eV": 3.67, "below_conduction_band_eV": 0.46}]}, "ground_state": {"method": "r²SCAN", "program": "our DFT code", "energy_above_hull_meV_per_atom": 0, "magnetic_order": "none"}, "notes_on_the_results": {"notes": ["As the Fermi level rises through the gap, the defect's charge goes from +1 to −1. (+1/−1) lies 3.67 eV above the valence-band top and 0.46 eV below the conduction-band bottom. It takes more than one electron at once (negative U), and there the charge 0 lies 0.25 eV higher.", "Counting from the valence-band top, the study from r²SCAN's energies, in HSE06's gap of 3.2 eV, has (+1/0) at 2.83 eV; (0/−1) unsettled at 3.22 eV. That puts (+1/0) 0.41 eV below HSE06's conduction-band bottom. That study's energy at a charge of 0 isn't plain r²SCAN's, whose self-interaction tends to spread a carrier. The trapped electron's energy is taken from its orbital, as calculated in the same structure without that carrier. Not all of that study's levels are settled.", "At a charge of +1, it has 6 S at 2.77 to 3.12 Å, where Li had 4 S at 2.47 Å, and lies 0.8 Å off the site. At a charge of −1, it has 6 S at 2.78 to 3.27 Å and 1 Li at 3.35 Å, where Li had 4 S at 2.47 Å, and lies 0.7 Å off the site, and one S atom has moved 0.8 Å off its site.", "With self-interaction taken out, the study in r²SCAN traps an electron 0.41 eV from the conduction-band bottom, at a charge of 0. Methods can differ by half an eV or more on such a carrier, even on one structure."], "on_the_method": {"known_error": "This sort of defect wasn't checked systematically, but donors' levels deeper than 0.1 eV were 0.4 eV from measured ones on average, and anion vacancies' 0.2 eV."}}, "run_times": {"this_property": ["Our DFT code, r²SCAN DFPT permittivity and Born charges with their ground state (8 atoms, 5×5×5 k-mesh, further k-points of its own for the field's response): 10 s on 16 vCPUs (AMD EPYC).", "Our DFT code, RPA@r²SCAN dielectric matrix at one q-point with its ground state (8 atoms, 4 k-points, 702 empty bands, 150 eV screening cutoff): 6 s on 16 vCPUs (AMD EPYC).", "Our DFT code, DD-RSH-CAM single point (8 atoms, 75 k-points): 14 s on 16 vCPUs (AMD EPYC).", "Our DFT code, DD-RSH-CAM's screened stand-in single point with band energies (8 atoms, 75 k-points, bands at 3 k-points): 24 s on 16 vCPUs (AMD EPYC).", "Our DFT code, r²SCAN single point (8 atoms, 75 k-points): 6 s on 4 vCPUs (Intel Xeon).", "Our DFT code, HSE06 single point with band energies (8 atoms, 75 k-points, bands at 3 k-points): 24 s on 16 vCPUs (AMD EPYC).", "Our DFT code, r²SCAN single point with band energies (8 atoms, 5×5×5 k-mesh, bands at 4 k-points): 5 s on 4 vCPUs (Intel Xeon).", "Our DFT code, r²SCAN DFPT Γ-point phonons, permittivity and Born charges with their ground state (8 atoms, 5×5×5 k-mesh, further k-points of its own for the field's response): 18 s on 16 vCPUs (AMD EPYC).", "pydefect, finite-size charge corrections, 18 runs: 1 to 3 s each on 4 vCPUs (AMD EPYC), summing to 37 s.", "Its runs, timed or not, include those on the perfect crystal, and the semilocal search for the defect's structures."]}}